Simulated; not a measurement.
{"formula": "Fe2Al9Si4O24", "space_group": "C2/m", "property": "orbital make-up of the electronic states", "method": {"name": "r²SCAN+U (U = 2.5 eV on Fe), with Löwdin's projections of the states", "program": "our DFT code", "known_error": "In our tests on eleven compounds of Cr to Ni, VASP's U, which acts on other orbitals than our DFT code's, gave the d states 1 to 9 points more of the valence edge, in one made the lowest empty state another band's, and moved the d states' centre up by up to 0.4 eV and the anion's p down by up to 0.6 in the five where those were compared, while another choice of orbitals often changes a share by 10 to 60% of itself."}, "notes": ["Our DFT code projects the states on free atoms' orbitals, made orthogonal by Löwdin's method, and our own script averages over energy, so counts and shares are approximate.", "A shell's centre is the mean energy of the middle 80% of its filled states, over all its element's atoms, and its marks are the means around their 10% and 90% points. Its count includes its share of the bonds, so a formally empty shell has one too.", "What a shell has below the lowest energy that is counted, as in the 2s bands of N, O and F, is left out, so its count can be short.", "Energies are from the valence-band top, and states are counted down to −12 eV. A shell may have gaps between its marks, so its centre is a mean and needn't be a level. Weight in a distant band can pull a mark far out, and the centre too.", "The U lowers the filled states of the shell that it acts on and raises the empty ones, so these figures depend on its size.", "The shares of the highest filled and the lowest empty state are means over any states that are degenerate with them. Those within 0.3 eV can differ, since a flatter band nearby can outweigh that state.", "The rest of the states lies in shells that aren't named, such as most elements' outer s, or in no orbital, as between the atoms. Most metals' empty p shells aren't projected on, so their neighbours' counts and shares take in part of that weight.", "The remaining notes are on the crystal's structure and ground state.", "In our tests on oxides, the gap in r²SCAN with a U missed measured ones by 0.5 eV on average, and was about as often too wide as too narrow.", "r²SCAN+U can choose the wrong magnetic order, or give one to a crystal that really has none."], "caution": "The crystal's structure or ground state is in some doubt; see the notes after the results.", "structure": {"cell": {"a": 7.791, "b": 16.629, "c": 5.648, "beta": 90.62}, "sites": [["Fe", "4i", 0.3839, 0, 0.2557], ["Al", "2a", 0, 0, 0], ["Al", "4g", 0, 0.3238, 0], ["Al", "4h", 0, 0.3233, 0.5], ["Al", "8j", 0.2394, 0.087, 0.7369], ["Si", "8j", 0.133, 0.1646, 0.2429], ["O", "4i", 0.2333, 0, 0.9664], ["O", "4i", 0.2629, 0, 0.537], ["O", "8j", 0.0004, 0.088, 0.768], ["O", "8j", 0.0214, 0.2485, 0.25], ["O", "8j", 0.0213, 0.3986, 0.2482], ["O", "8j", 0.2439, 0.3384, 0.9887], ["O", "8j", 0.2465, 0.339, 0.5183]], "relaxed_in": "r²SCAN+U (U = 2.5 eV on Fe)", "starting_structure": "a calculated one from the Alexandria database"}, "values": {"filled_shells": {"Fe 3d": {"electrons_per_atom": 5.9, "centre_eV": -5.65, "lower_mark_eV": -7.8, "upper_mark_eV": -1.7}, "Al 3p": {"electrons_per_atom": 0.7, "centre_eV": -6.35, "lower_mark_eV": -8.6, "upper_mark_eV": -4.0}, "Si 3p": {"electrons_per_atom": 0.9, "centre_eV": -6.99, "lower_mark_eV": -8.5, "upper_mark_eV": -4.4}, "O 2p": {"electrons_per_atom": 5.2, "centre_eV": -5.1, "lower_mark_eV": -8.3, "upper_mark_eV": -2.9}}, "shares_within_0.3_eV_of_the_valence_band_top_percent": {"Fe 3d": 87, "O 2p": 11, "the rest": 2}, "shares_within_0.3_eV_of_the_conduction_band_bottom_percent": {"Fe 3d": 84, "O 2p": 15, "Al 3p": 1, "the rest": 1}, "shares_of_the_highest_filled_state_percent": {"Fe 3d": 87, "O 2p": 11, "the rest": 2}, "shares_of_the_lowest_empty_state_percent": {"Fe 3d": 84, "O 2p": 14, "Al 3p": 1, "the rest": 1}}, "ground_state": {"method": "r²SCAN+U", "program": "our DFT code", "energy_above_hull_meV_per_atom": 13, "magnetic_order": "antiferromagnetic"}, "notes_on_the_results": {"notes": ["The remaining notes are on the crystal's structure and ground state.", "The electrons with a U may settle in several states, and this is the lowest that a search found in this cell."]}, "run_times": {"this_property": ["Our DFT code, r²SCAN+U single point with density of states (78 atoms, 48 k-points, 320-point k-mesh for the density of states, spin-polarised): 19 min on 16 vCPUs (Intel Xeon)."]}}